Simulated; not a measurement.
{"formula": "Rb2LaNpS4", "space_group": "P2/m", "property": "refractive index and optical absorption", "method": {"name": "r²SCAN+rVV10 by independent particles, moved to HSE06's gap, without excitons, local fields, phonons or spin–orbit coupling", "program": "dft", "known_error": "In our test on PbTe, whose gap spin–orbit coupling nearly closes, this method falsely made it a solar cell of 28% efficiency."}, "notes": ["Spin–orbit coupling, which is left out, splits a partly filled f shell, and may change the gap and this spectrum markedly.", "The onsets share the error of HSE06's gap. We have no test on such magnets, and in our tests on four magnetic dioxides of actinides HSE06 missed the measured gap by 0.3 eV on average.", "The remaining notes are on the crystal's structure and ground state.", "A partly filled 5f shell has several states in r²SCAN, and a calculation can end in one that is up to 0.1 eV per atom above the lowest, with another gap and another ranking of the magnetic orders.", "The ground state's moments on neptunium are the spins alone, without the orbital moments that spin–orbit coupling brings. The real moments on neptunium, and their order, may be quite different, or they may vanish.", "r²SCAN puts the filled 5f levels of neptunium too high and the empty ones too low, so the real gap may be much wider than r²SCAN's.", "The ground state's two gaps alone don't show whether spin–orbit coupling has inverted the bands.", "With spin–orbit coupling a gap in r²SCAN+rVV10 is usually too narrow, unless the bands are inverted, so it needn't be nearer the real one than the gap without.", "r²SCAN+rVV10 can choose the wrong magnetic order, or give one to a crystal that really has none."], "caution": "Some of these results are doubtful; see the notes after them.", "structure": {"cell": {"a": 7.335, "b": 4.231, "c": 7.995, "beta": 107.72}, "sites": [["Rb", "1a", 0, 0, 0], ["Rb", "1e", 0.5, 0.5, 0], ["La", "1f", 0, 0.5, 0.5], ["Np", "1g", 0.5, 0, 0.5], ["S", "2m", 0.2392, 0, 0.7006], ["S", "2n", 0.2724, 0.5, 0.3015]], "relaxed_in": "r²SCAN+rVV10", "starting_structure": "a calculated one from the Alexandria database"}, "values": {"refractive_index_at_long_wavelengths": 2.21, "electronic_permittivity": 4.88, "refractive_index_at_589_nm": 2.55, "refractive_index_at_589_nm_by_polarisation": {"perpendicular to the ab plane": 2.2, "along b": 2.54, "along a": 2.86}, "birefringence_at_long_wavelengths": 0.22, "birefringence_at_589_nm": 0.66, "abbe_number": null, "onset_of_direct_absorption_at_1_per_μm_eV": 2.05, "onset_above_band_gap_eV": 0.34, "onset_of_direct_absorption_at_10_per_μm_eV": 2.48, "direct_absorption_at_589_nm_per_μm": 2.6, "efficiency_of_an_ideal_solar_cell_0.5_μm_thick_by_direct_absorption_percent": 21.7}, "ground_state": {"method": "r²SCAN+rVV10", "program": "dft", "energy_above_hull_meV_per_atom": 1, "magnetic_order": "antiferromagnetic", "kind_of_order_is_decided_in_this_method": false}, "notes_on_the_results": {"notes": ["Spin–orbit coupling takes much of r²SCAN+rVV10's gap, so this spectrum, which lacks it, may be far from the real one.", "Every transition is moved up by 0.78 eV, which makes the least direct gap 1.71 eV, as in HSE06. That is also its band gap.", "The transition across r²SCAN+rVV10's least direct gap is weak: its Kane energy 2|p|²/m is 0.06 eV, as a mean over polarisations. The first transition at that point whose mean Kane energy is 1 eV or more lies 2.25 eV higher.", "Direct absorption that is under 1 per μm, but can still matter in a thick piece, begins at the least direct gap of 1.71 eV.", "Some polarisation reaches 1 per μm at 1.74 eV, and at 2.11 eV all of them do, a spread of 0.38 eV. The first polarisation lies at 39° from a and the last at 8° from c, 61° apart. In between, the strongest absorption falls back to 1.4 per μm, at 2.00 eV.", "Up to 9 eV, the mean ε₂, smoothed by 0.1 eV, has peaks of 2.1 at 2.5 eV, 5.3 at 5.6 eV and 6.4 at 8.1 eV.", "Light of 589 nm lies above the direct gap, so the index there is the real part of a complex one, which we haven't tested and which can change fast with the wavelength. The mean index doesn't rise from 656 nm to 486, where it is 2.39 and 2.36, so it has no Abbe number.", "Sunlight (AM1.5G) offers 22.2 mA/cm² above the band gap of 1.71 eV, of which a film 500 nm thick on a mirror, with no reflection at its front, absorbs 16.8. With only the radiative loss of a perfect absorber with that gap, a film's efficiency would be 21.7%.", "In a magnet one shift for all transitions is crude, and those within an ion's own shell, which colour many such crystals, are missing. With Np, spin–orbit coupling could lower the edge by anything from almost nothing to about 1.2 eV, and no value from this spectrum is corrected for that. If p, d or f levels of Np form a band edge, spin–orbit coupling mixes them, which can brighten a weak or forbidden transition, though not one that parity forbids, and can shrink the spread between polarisations. r²SCAN+rVV10 misplaces the f levels of La and Np, so the transitions from or to them are unreliable.", "The remaining notes are on the crystal's structure and ground state.", "The magnetic order is undecided, since the lowest states are too close to rank with confidence.", "The gap depends on the order: in r²SCAN+rVV10 and on the same k-points, another state, with a net moment of 4.0 μB per formula unit, has a gap that is 0.11 eV narrower."]}, "run_times": {"this_property": ["HSE06 single point with band energies, 2 runs (16 atoms, 18 k-points, bands at 8 k-points, spin-polarised): 8.4 to 18 min each on 16 vCPUs.", "PBEsol+U single point, 3 runs (16 atoms, 6 k-points, spin-polarised): 20 s to 1.9 min each on 4 vCPUs (Intel Xeon), summing to 2.8 min.", "PBEsol+U search for the lowest filling of the orbitals (16 atoms, 6 k-points, spin-polarised, light settings): 3.2 min on 4 vCPUs (Intel Xeon).", "r²SCAN+rVV10 single point with independent-particle optics, 2 runs (16 atoms, 84 k-points, spin-polarised): 2.5 min (1 k-point for the optics, 74 empty bands) and 28 min (132 empty bands, k·p interpolation between the k-points) on 16 vCPUs (Intel Xeon).", "Together these used 16 vCPU-hours."]}}